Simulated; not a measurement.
{"formula": "LaPt2ZnGa", "space_group": "I-4m2", "property": "electric field gradients and quadrupole couplings", "method": {"name": "r²SCAN", "program": "dft", "known_error": "These runs use's own PAW data, which differ from the ground state's."}, "notes": ["The gradients are for atoms at rest. Vzz is the tensor's principal value of largest size. A coupling is the size of eQVzz/h, for the isotope's tabulated quadrupole moment Q (Stone, IAEA, INDC(NDS)-0833, 2021).", "Spin–orbit coupling is left out, which can move the gradients at and beside Pt. In our tests it moved some heavy elements' by next to nothing, and Bi's in Bi₂Se₃ by over half.", "We haven't compared a gradient at Pt with measurement, so the known error doesn't cover it."], "caution": "Some of these results are doubtful; see the notes after them.", "structure": {"cell": {"a": 4.146, "c": 11.437}, "sites": [["La", "2a", 0, 0, 0], ["Pt", "4e", 0, 0, 0.3811], ["Zn", "2c", 0, 0.5, 0.25], ["Ga", "2d", 0, 0.5, 0.75]], "relaxed_in": "r²SCAN", "starting_structure": "a calculated one from the Alexandria database"}, "values": {"sites": {"La": {"Vzz_1e21_V_per_m2": 11.2, "asymmetry": 0.0, "isotope": "139La", "quadrupole_coupling_size_MHz": 55.7, "highest_NQR_line_MHz": 11.9}, "Pt": {"Vzz_1e21_V_per_m2": -17.6, "asymmetry": 0.51, "Vzz_axis": "along c (towards a neighbouring Pt)"}, "Zn": {"Vzz_1e21_V_per_m2": -0.08, "asymmetry": 0.0, "isotope": "67Zn", "quadrupole_coupling_size_MHz": 0.231, "highest_NQR_line_MHz": 0.069}, "Ga": {"Vzz_1e21_V_per_m2": -2.6, "asymmetry": 0.0, "isotope": "69Ga", "quadrupole_coupling_size_MHz": 10.8, "highest_NQR_line_MHz": 5.38}}}, "ground_state": {"method": "r²SCAN", "program": "dft", "energy_above_hull_meV_per_atom": 21, "magnetic_order": "none"}, "notes_on_the_results": {"notes": ["By Löwdin's projections in the DFT code, Pt's d orbitals hold 9.11 electrons, and dxy + dx²−y² − (dxz + dyz)/2 − dz² is +0.01, with z along the axis of Vzz. These counts move charge from anions to cations, so they compare only between sites with like neighbours, and to about 0.03 electron. A positive imbalance makes Vzz more positive, but uneven p orbitals, which aren't counted, often outweigh it.", "The gradient at Pt is what is left of large parts that cancel.", "At La, Zn and Ga, a coarser mesh of k-points may change the gradient by up to a quarter, or by 0.04 × 10²¹ V/m² where it is small."]}, "run_times": {"this_property": ["r²SCAN single point with electric field gradients (5 atoms, 4,000 k-points): 35 s on 4 vCPUs (Intel Xeon).", "r²SCAN single point with electric field gradients on a coarser k-mesh as a check (5 atoms, 1,944 k-points): 27 s on 4 vCPUs (Intel Xeon).", "r²SCAN single point (5 atoms, 864 k-points): 29 s on 4 vCPUs (AMD EPYC).", "Together these used 6.1 vCPU-minutes."]}}